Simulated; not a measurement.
{"formula": "Na3Cr3TiSe8", "space_group": "R-3m", "property": "band gap", "method": {"name": "HSE06, without phonons or spin–orbit coupling", "program": "dft", "known_error": "In our tests on 44 magnetic insulators of 3d metals, HSE06 missed the measured gap, mostly an edge of absorption, by 0.7 eV on average, and was usually too wide."}, "notes": ["The least direct gap is taken within one spin.", "HSE06 can open a false gap in a magnetic chalcogenide, pnictide or intermetallic compound of V, Cr, Fe, Co or Ni that is really a metal, or make a real gap far too wide: in one of our tests three times the measured one.", "Coordinates of k are in the reciprocal axes of the conventional cell.", "The remaining notes are on the crystal's structure and ground state.", "r²SCAN can choose the wrong magnetic order, or give one to a crystal that really has none."], "caution": "The crystal's structure or ground state is in some doubt; see the notes after the results.", "structure": {"cell": {"a": 7.405, "c": 20.745}, "sites": [["Na", "9d", 0.5, 0, 0.5], ["Cr", "9e", 0.5, 0, 0], ["Ti", "3a", 0, 0, 0], ["Se", "6c", 0, 0, 0.2664], ["Se", "18h", 0.165, 0.835, 0.5982]], "relaxed_in": "r²SCAN", "starting_structure": "a calculated one from the Alexandria database"}, "values": {"band_gap_eV": 1.07, "gap_type": "indirect", "valence_top_at": "Γ", "conduction_bottom_at": "zone-boundary point k = (0, 0.5, 1)", "least_direct_gap_eV": 1.2, "least_direct_gap_at": "Γ"}, "ground_state": {"method": "r²SCAN", "program": "dft", "energy_above_hull_meV_per_atom": 10, "band_gap_eV": 0.6, "magnetic_order": "ferromagnetic", "kind_of_order_is_decided_in_this_method": false}, "notes_on_the_results": {"notes": ["Both edges belong to the majority spin.", "The remaining notes are on the crystal's structure and ground state.", "The magnetic order is undecided, since the lowest states are too close to rank with confidence."]}, "run_times": {"this_property": ["HSE06 single point with band energies, 2 runs (15 atoms, 25 k-points, bands at 4 k-points, spin-polarised): 92 s to 1.9 min each on 16 vCPUs (Intel Xeon).", "PBEsol+U single point, 6 runs (15 atoms, 2×2×2 k-mesh, spin-polarised): 12 to 33 s each on 4 vCPUs (Intel Xeon), summing to 1.9 min.", "PBEsol+U search for the lowest filling of the orbitals (15 atoms, 2×2×2 k-mesh, spin-polarised, light settings): 21 s on 4 vCPUs (Intel Xeon).", "Together these used 64 vCPU-minutes."]}}